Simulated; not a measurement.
{"formula": "Sr3In3Al2", "space_group": "Cmcm", "property": "plasma frequency and Fermi velocity", "method": {"name": "r²SCAN", "program": "The DFT code and BoltzTraP2 26.3.1", "known_error": "In our tests on 28 metals, its plasma frequencies missed the measured ones by 13% in the median and were mostly too high, most of all in the magnets Fe and FeSn, at 1.7 and 2.6 times the measured."}, "notes": ["BoltzTraP2 interpolated the bands from 238 irreducible k-points. The sums over the Fermi surface are at 300 K, without spin–orbit coupling. The plasma frequency is Drude's, unscreened. All electrons are taken to have one mean free path λ, which isn't calculated. Correlations that make electrons heavier are left out."], "values": {"plasma_frequency_eV": 2.57, "rms_fermi_velocity_1e5_m_per_s": 5.16, "resistivity_times_mean_free_path_1e-16_ohm_m2": 39.5, "lowest_plasma_frequency_eV": 1.72, "highest_plasma_frequency_eV": 3.49, "resistivity_times_mean_free_path_along_best_axis_1e-16_ohm_m2": 21.9, "resistivity_times_mean_free_path_along_worst_axis_1e-16_ohm_m2": 87.8}, "structure": {"cell": {"a": 4.865, "b": 11.815, "c": 16.413}, "sites": [["Sr", "4c", 0, 0.1296, 0.25], ["Sr", "8f", 0, 0.4131, 0.1085], ["In", "4c", 0, 0.8332, 0.25], ["In", "8f", 0, 0.1221, 0.0345], ["Al", "8f", 0, 0.2892, 0.5994]], "relaxed_in": "r²SCAN", "starting_structure": "a calculated one from the Alexandria database"}, "ground_state": {"method": "r²SCAN", "program": "dft", "energy_above_hull_meV_per_atom": 0, "magnetic_order": "none"}, "notes_on_the_results": {"notes": ["The plasma frequency is 3.49 eV along a, 2.17 along c and 1.72 along b, with a root mean square of 2.57. On their own k-mesh, these sums have 0.28 states per eV and atom at the Fermi level.", "The resistivity times λ is 21.9 × 10⁻¹⁶ Ω m² along a, 53.1 along c and 87.8 along b, with a harmonic mean of 39.5."]}, "run_times": {"this_property": ["r²SCAN single point with band energies, 5 runs (16 atoms, 120 k-points): from 10 s (bands at 42 k-points) to 33 s (bands at 320 k-points) on 16 vCPUs (AMD EPYC), summing to 1.9 min.", "BoltzTraP2, band interpolation and Boltzmann transport, 3 runs (16 atoms): from 2 s (9 bands, 42 irreducible k-points) to 4 s (9 bands, 238 irreducible k-points) on 4 vCPUs (AMD EPYC), summing to 9 s.", "Together these used 31 vCPU-minutes."]}}